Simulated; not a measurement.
{"reaction": "[Cu(H₂O)₆]²⁺ + C₆H₅O⁻ ⇌ [Cu(C₆H₅O)(H₂O)₅]⁺ + H₂O", "what": "Binding of C₆H₅O⁻, to give Cu(II) with 1 × phenolate, at a net charge of +1", "ligand": {"name": "phenolate", "as_a_neutral_molecule": "C₆H₆O", "SMILES_without_its_movable_protons,_and_with_its_donors_numbered": "[O-:1]c1ccccc1"}, "about": "An equilibrium in water at 25 °C and infinite dilution, of the sort that decides what wet etches, cleans and polishes dissolve and keep in solution. A complex here has one central atom, and is given in its lowest form found, with whatever number of bound waters that has. Ions and ligands are crossed to fill series, so many of these species would really precipitate, polymerise or react further, or form too slowly to be seen, and none of that is considered.", "series": ["Binding of C₆H₅O⁻, to give M(II) with 1 × phenolate, at a net charge of +1", "Binding of L, with a charge of −1, to give Cu(II) with 1 × L, at a net charge of +1", "Binding of C₆H₅O⁻, to give Cu(II) with n × phenolate, at a net charge of +2 − n"], "method": {"solvent": "There are two models of the water, both inside a continuum. The fuller one gives each solute 12 explicit outer waters, beyond any that are bound to its centre. The other has no outer waters. The continuum has no hydrogen bonds, and hydrates small or highly charged ions too weakly, so without outer waters a reaction that neutralises charge is often too favourable by many powers of ten.", "structures": "The learned potential OrbMol-v2, with a cheap continuum and corrections from DFT, searched the number of bound waters, the donors, the protons' places, the shape and the conformation. The lowest forms were then relaxed in B3LYP-D4 by PySCF, in C-PCM water with SMD's radii, with def2-SVP on H to F, def2-TZVP on heavier atoms (less the main groups' f functions), and diffuse functions on N, chalcogens and halogens. They were ranked by their free energy in ωB97M-V, the main method, less 8 kJ/mol for each bound water, which is our estimate of its gain from outer waters. The lowest was given outer waters, as were any close second and any likely form with one or two more bound waters, which may last only among outer ones. The lowest of those was then taken, by that method and the potential's vibrations, or by DFT's own where those were in doubt. It's used in every method. The model with no outer waters uses the form from which that cluster was begun, which needn't be its own lowest. Except under its clusters, a species is described below as it is with no outer waters.", "outer_waters": "The learned potential searched about 250 arrangements of the outer waters on that form, and B3LYP-D4 relaxed the whole of the likeliest cluster in which the solute keeps its protons and ligands. Its vibrations are from one-sided differences of DFT's forces, less the potential's estimate of their anharmonic error. A solute X has the chemical potential of X(H₂O)₁₂, less that of (H₂O)₁₂ at a twelfth of the liquid's concentration. One minimum so stands for the liquid's many arrangements. Bound waters may come off as it relaxes, which leaves more than 12 outer ones, and those further ones are subtracted at water's own chemical potential. The solute's conformation isn't searched again among the waters, so it may keep an inner hydrogen bond that they would really open. A free ligand, or an ion with only water's ligands, usually has the mean of two or three independent searches. Any CCSD(T) value with outer waters is ωB97M-V's, plus what CCSD(T) changes in the reaction without them, in which each proton is for this counted as H₃O⁺ less H₂O. There is none if a species has another form among the waters.", "free_energies": "All methods share the terms for nuclear motion: a rigid rotor with B3LYP-D4's unscaled harmonic vibrations, from differences of its forces, with Grimme's free-rotor entropy for modes under about 100 cm⁻¹. Small imaginary wavenumbers, which waters' nearly free turns often give, count as real. The terms include the spin's multiplicity and the symmetry number, which for a complex and its clusters is that of its donors on the nearest ideal polyhedron, halved if it's chiral and its ligand isn't. A linear complex has the whole molecule's, if that is larger. Other forms, conformers and orbital degeneracy aren't counted. Solutes are at 1 mol/L, and water is the pure liquid.", "energies": "Final energies are single points by PySCF, in the def2-TZVPD basis with density fitting, in SMD's continuum of water at 25 °C, with SMD18's radii for Br and I and at least 2 Å for each metal. Elements past Kr have def2's scalar-relativistic core potentials, and there is no other relativity, no spin–orbit coupling and no counterpoise correction. The second continuum is C-PCM, with 1.2 times the van der Waals radii (1.32 Å for H, and at least 2.4 Å for metals) and no surface tensions. The values in a vacuum are on the same structures. There most ions with two or more negative charges don't bind their last electrons, which only the basis holds in. Open shells are unrestricted. Several fillings of the centre's open shell were tried where its levels lie close.", "water": "With outer waters, a water molecule's chemical potential is the step from (H₂O)₁₂ to (H₂O)₁₃, by the means of about 16 searches of each. Without them, it's that of one molecule in the continuum, at 55.34 mol/L.", "properties": "Charges, spins and Wiberg's bond orders are of ωB97M-V's orbitals in SMD, in intrinsic atomic orbitals that are built on the free atoms' Hartree–Fock orbitals. The frontier levels are that calculation's too, where the lowest empty one is often a diffuse state, and the dipole is about the centre of mass.", "tests": "Of 464 species that were searched again with twice the starts, 13 came out over 14 kJ/mol lower with outer waters, which is 2.5 powers of ten in a constant, and 13 as much higher. The largest fall was 25 kJ/mol. Of 925 searches of outer waters on ions that had several, 1 ended over 25 kJ/mol above their middle one, or the lower of two. Such a stray is left out, but wouldn't be noticed in a complex with a ligand, which nearly always has only one. In 189 reactions with no outer waters, ωB97M-V/def2-QZVPPD was 2.9 kJ/mol from the main method on average (4.2% of their free energies' mean size). In 189 reactions with no outer waters, ωB97M-V by Psi4 was 0.9 kJ/mol from the main method on average (1.3% of their free energies' mean size).", "runs": "The runs below include those on rival forms, whose warnings needn't apply to the forms that are used."}, "results": [{"model": "with 12 outer waters", "equation": "[Cu(H₂O)₆]²⁺ + C₆H₅O⁻ ⇌ [Cu(C₆H₅O)(H₂O)₅]⁺ + H₂O", "known_error": "Against 553 binding constants that were measured, or follow from measured constants, ωB97M-V's values with 12 outer waters were 2.5 powers of ten off on average (50% of their mean size), with a mean error of +1.8. The other methods' average misses were: PBE0-D3(BJ) 3.3, r²SCAN-D4 2.9, CCSD(T) 2.5 (on 131). Between like-charged cases that differ only in the ion or the ligand, the 2741 changes were off by 67% of their measured mean size, and 92% of the 1754 of a power of ten or more had the right sign. Within one oxidation state, the 2708 changes were off by 67% of their measured mean size, and 92% of the 1736 of a power of ten or more had the right sign. The check of ωB97M-V, whose marks were 2 powers of ten, 50% and 85%, was missed. For the 270 with a ligand that we class, like this one, as binding by one donor, the mean error was +0.3, with a standard deviation of 1.9. For the 137 with this case's charges, the mean error was +1.3, with a standard deviation of 2.0. For the 59 with this ion, the mean error was +2.8, with a standard deviation of 2.0. Too few have this ligand to give an error for those.", "scatter": "Independent searches of one solute's outer waters scatter by about 6 kJ/mol, which here is a standard deviation of about 1.3 in the value.", "log₁₀ K of binding": {"ωB97M-V": 5.4, "PBE0-D3(BJ)": 4.7, "r²SCAN-D4": 4.8}, "agreement": "The 3 methods agree in sign, and span 0.7, or 13% of ωB97M-V's value. They share the structures and the model of the water, whose errors aren't in that spread."}, {"model": "with no outer waters", "equation": "[Cu(H₂O)₆]²⁺ + C₆H₅O⁻ ⇌ [Cu(C₆H₅O)(H₂O)₅]⁺ + H₂O", "known_error": "Against 553 binding constants that were measured, or follow from measured constants, ωB97M-V's values with no outer waters were 9.3 powers of ten off on average (185% of their mean size), with a mean error of +9.3. The other methods' average misses were: PBE0-D3(BJ) 10.0, r²SCAN-D4 10.1, LC-ωPBE-D3(BJ) 10.4, CCSD(T) 9.1 (on 188). Between like-charged cases that differ only in the ion or the ligand, the 2741 changes were off by 121% of their measured mean size, and 93% of the 1754 of a power of ten or more had the right sign. Within one oxidation state, the 2708 changes were off by 120% of their measured mean size, and 93% of the 1736 of a power of ten or more had the right sign. The check of ωB97M-V, whose marks were 2 powers of ten, 50% and 85%, was missed. For the 270 with a ligand that we class, like this one, as binding by one donor, the mean error was +6.9, with a standard deviation of 5.1. For the 137 with this case's charges, the mean error was +7.7, with a standard deviation of 4.2. For the 59 with this ion, the mean error was +9.6, with a standard deviation of 5.4. Too few have this ligand to give an error for those.", "log₁₀ K of binding": {"ωB97M-V": 11.9, "PBE0-D3(BJ)": 12.2, "r²SCAN-D4": 14.4, "LC-ωPBE-D3(BJ)": 12.5}, "agreement": "The 4 methods agree in sign, and span 2.5, or 21% of ωB97M-V's value. They share the structures and the model of the water, whose errors aren't in that spread.", "in_another_continuum": {"ωB97M-V in C-PCM": 16.0}}], "free_energy's_parts_kJ_per_mol": {"ωB97M-V energy in a vacuum": -903.1, "ωB97M-V SMD solvation": 822.7, "B3LYP-D4 nuclear motion, with spin and symmetry": 12.2, "total with no outer waters": -68.2, "ωB97M-V change to the model with outer waters": 37.3, "total with 12 outer waters": -30.9}, "species": [{"species": "[Cu(H₂O)₆]²⁺", "spin": "doublet", "spins_tried": ["doublet"], "ωB97M-V_⟨S²⟩": 0.751, "coordination_number": 6, "shape": "octahedral", "bonds_to_the_centre": [{"donor": "H₂O", "B3LYP-D4_lengths_Å": [2.022, 2.025, 2.027, 2.028, 2.302, 2.309], "ωB97M-V_bond_orders": [0.18, 0.18, 0.18, 0.18, 0.07, 0.07]}], "ωB97M-V_charges_e": {"Cu": 1.49, "H₂O, on average": 0.09}, "ωB97M-V_spin_on_the_centre": 0.81, "most_positive_proton": {"on": "O", "ωB97M-V_charge_e": 0.442, "B3LYP-D4_bond_length_Å": 0.973}, "ωB97M-V_levels_eV": {"highest filled": -11.1, "lowest empty": -1.126}, "ωB97M-V_dipole_D": 3.8, "ωB97M-V_SMD_solvation_energy_kJ_per_mol": -919.8, "B3LYP-D4_zero_point_energy_kJ_per_mol": 385.2, "B3LYP-D4_symmetric_stretch_of_the_bonds_to_the_centre_cm⁻¹": 373, "symmetry_number": 24, "searched": {"relaxations by the learned potential": 264, "constitutions ranked by DFT": 8, "forms that DFT began to relax": 6}, "other_forms": [{"form": "[Cu(H₂O)₅]²⁺", "spin": "doublet", "shape": "square pyramidal", "donors": {"H₂O": 5}, "free_energy_above_it_with_no_outer_waters_kJ_per_mol": {"ωB97M-V": 5.5, "PBE0-D3(BJ)": 2.9, "r²SCAN-D4": 5.8, "LC-ωPBE-D3(BJ)": -0.2}}, {"form": "[Cu(H₂O)₄]²⁺", "spin": "doublet", "shape": "square planar", "donors": {"H₂O": 4}, "free_energy_above_it_with_no_outer_waters_kJ_per_mol": {"ωB97M-V": 33.1, "PBE0-D3(BJ)": 29.0, "r²SCAN-D4": 35.6, "LC-ωPBE-D3(BJ)": 23.6}}], "its_clusters_with_outer_waters": [{"hydrogen_bonds_given_to_the_outer_waters": 12, "hydrogen_bonds_taken_from_them": 5, "ωB97M-V_charge_on_them_e": 0.58, "B3LYP-D4_bonds_to_the_centre_Å": {"H₂O": [2.018, 2.023, 2.03, 2.035, 2.403, 2.435]}, "ωB97M-V_chemical_potential_less_that_with_no_outer_waters_kJ_per_mol": -25.5}, {"hydrogen_bonds_given_to_the_outer_waters": 12, "hydrogen_bonds_taken_from_them": 4, "ωB97M-V_charge_on_them_e": 0.6, "B3LYP-D4_bonds_to_the_centre_Å": {"H₂O": [1.963, 1.994, 2.066, 2.082, 2.33, 2.508]}, "ωB97M-V_chemical_potential_less_that_with_no_outer_waters_kJ_per_mol": -27.8}, {"hydrogen_bonds_given_to_the_outer_waters": 12, "hydrogen_bonds_taken_from_them": 4, "ωB97M-V_charge_on_them_e": 0.62, "B3LYP-D4_bonds_to_the_centre_Å": {"H₂O": [2.004, 2.019, 2.022, 2.033, 2.425, 2.428]}, "ωB97M-V_chemical_potential_less_that_with_no_outer_waters_kJ_per_mol": -25.9}]}, {"species": "C₆H₅O⁻", "spin": "singlet", "ωB97M-V_most_negative_donor's_charge_e": -0.88, "ωB97M-V_levels_eV": {"highest filled": -7.288, "lowest empty": 1.332}, "ωB97M-V_dipole_D": 8.32, "ωB97M-V_SMD_solvation_energy_kJ_per_mol": -264.6, "B3LYP-D4_zero_point_energy_kJ_per_mol": 240.1, "symmetry_number": 2, "searched": {"relaxations by the learned potential": 132, "constitutions ranked by DFT": 1, "forms that DFT began to relax": 1}, "its_clusters_with_outer_waters": [{"hydrogen_bonds_given_to_the_outer_waters": 0, "hydrogen_bonds_taken_from_them": 4, "ωB97M-V_charge_on_them_e": -0.35, "ωB97M-V_chemical_potential_less_that_with_no_outer_waters_kJ_per_mol": -30.9}, {"hydrogen_bonds_given_to_the_outer_waters": 0, "hydrogen_bonds_taken_from_them": 4, "ωB97M-V_charge_on_them_e": -0.33, "ωB97M-V_chemical_potential_less_that_with_no_outer_waters_kJ_per_mol": -22.3}, {"hydrogen_bonds_given_to_the_outer_waters": 0, "hydrogen_bonds_taken_from_them": 4, "ωB97M-V_charge_on_them_e": -0.34, "ωB97M-V_chemical_potential_less_that_with_no_outer_waters_kJ_per_mol": -21.6}]}, {"species": "[Cu(C₆H₅O)(H₂O)₅]⁺", "spin": "doublet", "spins_tried": ["doublet"], "ωB97M-V_⟨S²⟩": 0.753, "coordination_number": 6, "shape": "octahedral", "opposite_each_other": ["H₂O and H₂O", "H₂O and H₂O", "H₂O and phenolic O of C₆H₅O"], "bonds_to_the_centre": [{"donor": "phenolic O of C₆H₅O", "B3LYP-D4_lengths_Å": [1.905], "ωB97M-V_bond_orders": [0.33]}, {"donor": "H₂O", "B3LYP-D4_lengths_Å": [2.051, 2.202, 2.206, 2.264, 2.272], "ωB97M-V_bond_orders": [0.15, 0.11, 0.11, 0.09, 0.09]}], "ωB97M-V_charges_e": {"Cu": 1.42, "C₆H₅O": -0.74, "H₂O, on average": 0.06}, "ωB97M-V_spin_on_the_centre": 0.76, "most_positive_proton": {"on": "O", "ωB97M-V_charge_e": 0.438, "B3LYP-D4_bond_length_Å": 0.972}, "ωB97M-V_levels_eV": {"highest filled": -8.248, "lowest empty": -0.829}, "ωB97M-V_dipole_D": 11.88, "ωB97M-V_SMD_solvation_energy_kJ_per_mol": -330.9, "B3LYP-D4_zero_point_energy_kJ_per_mol": 563.5, "symmetry_number": 4, "searched": {"relaxations by the learned potential": 176, "constitutions ranked by DFT": 8, "forms that DFT began to relax": 9}, "other_forms": [{"form": "[Cu(C₆H₅O)(H₂O)₄]⁺", "spin": "doublet", "shape": "square pyramidal", "donors": {"phenolic O of C₆H₅O": 1, "H₂O": 4}, "free_energy_above_it_with_no_outer_waters_kJ_per_mol": {"ωB97M-V": 1.0, "PBE0-D3(BJ)": -3.0, "r²SCAN-D4": -0.3, "LC-ωPBE-D3(BJ)": -5.1}}], "B3LYP-D4_harmonic_wavenumbers_cm⁻¹": "62i 21 26 46 59 69 77 84 98 104 115 124 130 144 147 153 156 177 209 225 240 261 323 385 397 414 417 423 432 442 460 472 484 494 524 552 576 620 626 714 801 847 851 934 1002 1002 1022 1038 1086 1148 1160 1290 1300 1352 1472 1500 1572 1572 1577 1580 1582 1610 1631 3171 3176 3185 3188 3198 3722 3745 3756 3759 3761 3813 3819 3832 3836 3836", "B3LYP-D4_atoms_Å": "Cu 0.000 0.000 0.000; O -1.109 -1.389 0.684; C -2.376 -1.101 0.990; C -3.412 -1.294 0.046; C -4.734 -0.991 0.372; C -5.059 -0.485 1.638; C -4.042 -0.289 2.581; C -2.715 -0.592 2.267; H -3.154 -1.687 -0.941; H -5.522 -1.150 -0.370; H -6.096 -0.247 1.887; H -4.285 0.102 3.573; H -1.919 -0.445 3.001; O -1.423 1.661 0.287; O 1.343 1.360 -0.744; O -0.767 -0.139 -2.126; O 0.930 0.396 2.034; O 1.507 -1.536 -0.470; H 1.376 -2.331 0.072; H 0.426 -0.140 2.668; H -0.500 -0.988 -2.513; H -2.051 1.476 1.006; H 0.992 1.838 -1.514; H -1.737 -0.172 -2.114; H 1.600 2.048 -0.108; H 2.415 -1.250 -0.281; H -0.979 2.485 0.545; H 0.793 1.311 2.328", "its_clusters_with_outer_waters": [{"hydrogen_bonds_given_to_the_outer_waters": 10, "hydrogen_bonds_taken_from_them": 5, "ωB97M-V_charge_on_them_e": 0.31, "B3LYP-D4_bonds_to_the_centre_Å": {"phenolic O of C₆H₅O": [1.979], "H₂O": [2.024, 2.041, 2.079, 2.433, 2.482]}, "ωB97M-V_chemical_potential_less_that_with_no_outer_waters_kJ_per_mol": -23.0}], "the_first_cluster's_B3LYP-D4_atoms_Å": "Cu 0.000 0.000 0.000; O -0.967 -1.331 1.100; C -2.252 -1.656 0.836; C -2.562 -2.621 -0.143; C -3.891 -2.946 -0.421; C -4.937 -2.324 0.272; C -4.634 -1.379 1.261; C -3.307 -1.047 1.544; H -1.750 -3.099 -0.690; H -4.112 -3.692 -1.189; H -5.976 -2.578 0.050; H -5.439 -0.892 1.817; H -3.076 -0.306 2.308; O -1.694 1.682 0.466; O 1.078 1.363 -1.071; O -0.936 -0.423 -1.744; O 1.119 0.624 1.637; O 1.804 -1.607 -0.569; H 1.594 -2.326 0.071; H 0.702 0.346 2.488; H -0.740 -1.340 -2.061; H -2.467 1.322 -0.019; H 0.495 1.837 -1.725; H -1.911 -0.290 -1.669; H 1.401 2.073 -0.472; H 2.600 -1.162 -0.206; H -1.908 1.677 1.429; H 1.186 1.610 1.631; O -0.447 2.932 -2.665; H -1.311 2.616 -3.004; H -0.671 3.523 -1.915; O 0.673 -3.442 1.133; H 0.990 -3.586 2.053; H 0.014 -2.698 1.184; O -0.864 4.137 -0.172; H -1.296 3.278 0.090; H -1.462 4.843 0.116; O -3.426 0.558 -1.395; H -3.484 1.097 -2.215; H -4.246 0.048 -1.319; O 0.236 -2.720 -2.576; H 0.056 -3.567 -2.106; H 0.979 -2.338 -2.062; O 3.693 -0.091 0.814; H 4.211 -0.585 1.467; H 2.872 0.175 1.284; O 1.438 3.222 0.957; H 0.664 3.756 0.654; H 2.151 3.844 1.164; O -0.055 -5.019 -0.988; H 0.232 -4.555 -0.163; H 0.652 -5.654 -1.179; O -2.990 2.085 -3.630; H -2.921 1.555 -4.440; H -3.558 2.835 -3.872; O 1.576 -3.798 3.740; H 2.008 -2.999 4.079; H 0.844 -3.958 4.357; O -0.448 -0.444 3.530; H -0.230 -1.120 4.189; H -0.723 -0.920 2.694; O -2.001 1.817 3.206; H -1.460 1.045 3.489; H -1.501 2.594 3.498"}], "run_times": ["a search by a learned potential (OrbMol-v2, with a cheap continuum), with single points by B3LYP-D4 in C-PCM water in PySCF, 3 runs (3 to 19 atoms): 18 to 197 s each on 8 vCPUs (AMD EPYC, Intel Xeon).", "relaxation of the likeliest forms by B3LYP-D4 in C-PCM water, in PySCF (19 atoms): 597 s on 8 vCPUs (AMD EPYC).", "a search by a learned potential (OrbMol-v2, with a cheap continuum), with single points and forces by B3LYP-D4 in C-PCM water in PySCF, 2 runs (19 to 28 atoms): 230 to 701 s each on 8 vCPUs (AMD EPYC, Intel Xeon).", "relaxation of the likeliest forms by B3LYP-D4 in C-PCM water, in PySCF, 2 runs (3 to 12 atoms): 17 to 44 s each on 4 vCPUs (AMD EPYC).", "vibrations by B3LYP-D4 in C-PCM water, in PySCF, 2 runs (3 to 12 atoms): 5 to 182 s each on 4 vCPUs (AMD EPYC).", "def2-TZVPD single points in PySCF, in four functionals in SMD water, and in ωB97M-V also in C-PCM and a vacuum, 8 runs (3 to 25 atoms): 11 to 2,207 s each on 4 vCPUs (AMD EPYC, Intel Xeon).", "vibrations by B3LYP-D4 in C-PCM water, in PySCF, 5 runs (13 to 28 atoms): 98 to 1,801 s each on 16 vCPUs (AMD EPYC, Intel Xeon).", "a search of outer waters by a learned potential (OrbMol-v2, with a cheap continuum), 7 runs (48 to 64 atoms): 794 to 1,457 s each on 32 vCPUs (AMD EPYC).", "relaxation with outer waters by B3LYP-D4 in C-PCM water, in PySCF, 6 runs (48 to 55 atoms): 527 to 1,263 s each on 16 vCPUs (AMD EPYC).", "vibrations with outer waters by B3LYP-D4 in C-PCM water, in PySCF, 17 runs (48 to 64 atoms): 1,742 to 3,825 s each on 32 vCPUs (AMD EPYC, Intel Xeon).", "def2-TZVPD single points in PySCF, in three functionals in SMD water, 6 runs (48 to 55 atoms): 652 to 1,498 s each on 16 vCPUs (AMD EPYC, Intel Xeon).", "relaxation of the likeliest forms by B3LYP-D4 in C-PCM water, in PySCF (28 atoms): 1,635 s on 16 vCPUs (AMD EPYC).", "def2-TZVPD single points in PySCF, in four functionals in SMD water, and in ωB97M-V also in C-PCM and a vacuum, 2 runs (28 atoms): 1,000 to 1,004 s each on 8 vCPUs (AMD EPYC).", "relaxation with outer waters by B3LYP-D4 in C-PCM water, in PySCF (64 atoms): 2,183 s on 32 vCPUs (Intel Xeon).", "def2-TZVPD single points in PySCF, in three functionals in SMD water (64 atoms): 2,138 s on 32 vCPUs (AMD EPYC)."]}